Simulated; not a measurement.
{"formula": "BiInS", "space_group": "Pnma", "property": "refractive index and optical absorption", "method": {"name": "r²SCAN with spin–orbit coupling, by independent particles, with the shift that would give HSE06's gap without the coupling, and without excitons, local fields or phonons", "program": "dft", "known_error": "In our tests it missed 15 measured gaps of compounds of Tl, Pb or Bi by 0.4 eV on average, mostly too low, and eight refractive indices were 4% too high."}, "notes": ["Each transition is smeared by 0.1 eV, which limits how well an onset is placed.", "The remaining notes are on the crystal's structure and ground state.", "The ground state's two gaps alone don't show whether spin–orbit coupling has inverted the bands.", "Without spin–orbit coupling, the gap in r²SCAN+rVV10 of a compound of Pb, Bi or Po can be far wider than the real one, as it is in PbTe and Bi₂Te₃.", "With spin–orbit coupling a gap in r²SCAN+rVV10 is usually too narrow, unless the bands are inverted, so it needn't be nearer the real one than the gap without."], "caution": "The crystal's structure or ground state is in some doubt; see the notes after the results.", "values": {"refractive_index_at_long_wavelengths": 3.63, "electronic_permittivity": 13.2, "refractive_index_at_589_nm": 3.78, "refractive_index_at_589_nm_by_polarisation": {"along a": 4.29, "along b": 3.42, "along c": 3.63}, "birefringence_at_long_wavelengths": 0.569, "birefringence_at_589_nm": 0.872, "abbe_number": null, "onset_of_direct_absorption_at_1_per_μm_eV": 0.81, "onset_above_band_gap_eV": 0.18, "onset_of_direct_absorption_at_10_per_μm_eV": 1.14, "direct_absorption_at_589_nm_per_μm": 26, "efficiency_of_an_ideal_solar_cell_0.5_μm_thick_by_direct_absorption_percent": 17.3}, "structure": {"cell": {"a": 17.024, "b": 4.121, "c": 4.923}, "sites": [["Bi", "4c", 0.0358, 0.25, 0.1834], ["In", "4c", 0.1755, 0.25, 0.856], ["S", "4c", 0.314, 0.25, 0.043]], "relaxed_in": "r²SCAN+rVV10", "starting_structure": "a guess, made by putting other elements into another crystal's structure, and relaxing or resizing it with learned potentials"}, "ground_state": {"method": "r²SCAN+rVV10", "program": "dft", "energy_above_hull_meV_per_atom": 0, "magnetic_order": "none"}, "notes_on_the_results": {"notes": ["Every transition is moved up by 0.18 eV, which without the coupling would make the least direct gap 1.29 eV, as in HSE06. The coupling narrows r²SCAN's least direct gap by 0.48 eV, to 0.63 eV, which the shift makes 0.81 eV. It narrows r²SCAN's band gap by 0.39 eV, and the same change turns the 1.02 eV in HSE06 into 0.63 eV.", "Some polarisation reaches 1 per μm at 0.81 eV, and at 0.90 eV all of them do, a spread of 0.10 eV. By axis, it is first reached at 0.90 eV along a, 0.81 eV along b and 0.81 eV along c.", "Up to 8 eV, the mean ε₂, smoothed, has peaks of 6.9 at 1.2 eV, 13 at 3.1 eV and 11 at 4.2 eV.", "Light of 589 nm lies above the direct gap, so the index there is the real part of a complex one, which we haven't tested and which can change fast with the wavelength. The mean index doesn't rise from 656 nm to 486, where it is 3.79 and 3.76, so it has no Abbe number.", "Sunlight (AM1.5G) offers 61.4 mA/cm² above the band gap of 0.63 eV, of which a film 500 nm thick on a mirror, with no reflection at its front, absorbs 53.4 by direct transitions. With only the radiative loss of a perfect absorber with that gap, a film's efficiency would be 17.3%.", "Without the coupling, by the same functional and shift, absorption would reach 1 per μm at 1.31 eV, which is 0.29 eV above its band gap of 1.02 eV; the spread between polarisations would be 0.16 eV; at 589 nm the absorption would be 16 per μm and the index 4.08; a film's efficiency would be 23.4%.", "The remaining notes are on the crystal's structure and ground state.", "Learned potentials relaxed some other structures of this formula and put them higher, and DFT didn't calculate them, so one may still be lower."]}, "run_times": {"this_property": ["r²SCAN single point, 2 runs (12 atoms): 10 s (24 k-points) and 22 s (120 k-points) on 4 vCPUs (AMD EPYC).", "r²SCAN single point with band energies (12 atoms, 64 k-points, bands at 81 k-points): 19 s on 16 vCPUs (AMD EPYC).", "r²SCAN single point with band energies, 2 runs (12 atoms, 64 k-points): 14 s (bands at 7 k-points) and 17 s (bands at 18 k-points) on 4 vCPUs (AMD EPYC).", "HSE06 single point with band energies (12 atoms, 50 k-points, bands at 4 k-points): 34 s on 16 vCPUs (AMD EPYC).", "r²SCAN+SOC single point with band energies (12 atoms, 40 k-points, with a search for the band edges over many further k-points): 13 s on 16 vCPUs (AMD EPYC).", "r²SCAN+SOC ground state and band symmetries (12 atoms, 72 k-points): 90 s on 16 vCPUs (AMD EPYC).", "r²SCAN+SOC single point with independent-particle optics (12 atoms, 72 k-points, 1,944-point k-mesh for the optics, 124 empty bands): 33 min on 32 vCPUs (AMD EPYC).", "r²SCAN single point with independent-particle optics (12 atoms, 72 k-points, 1,944-point k-mesh for the optics, 62 empty bands): 4.2 min on 16 vCPUs (AMD EPYC).", "r²SCAN single point with independent-particle optics (12 atoms, 96 k-points, 62 empty bands): 9.8 min on 4 vCPUs (AMD EPYC).", "Together these used 20 vCPU-hours."]}}